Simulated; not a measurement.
{"fragment": "SiCl4", "formula": "SiCl4", "covered_by": "PF3*, 3 in the cell, or 2.9 a nm²", "face": "δ-Ni₂Si(100)", "about": "Part of a network of reactions for the thermal atomic layer deposition of Ni2Si on itself. The slab was cut from the crystal at rev-vdW-DF2's lattice (a = 5.016, b = 3.715, c = 7.040 Å), and is 6.9 Å thick, with its lowest 44% of atoms held and Ni outermost. In rev-vdW-DF2 it had the lowest surface energy, by only 1 to 3%, of 57 endings of 9 low-index faces that aren't polar, each in its smallest cell, at chemical potentials midway between those of the film's equilibria with its two neighbouring solids. In rev-vdW-DF2's tests of this slab with Cl, CO and an adatom, a finer k-mesh than the energies' moved an energy of adsorption by up to 0.007 eV (0.5%), a wider cell (where the site was the same) by 0.009 eV (0.7%), and more held layers by 0.07 eV (5.0%), where the percentages are of those energies' mean size. The film is taken to be this form of the crystal, though it may grow in another, or be amorphous.", "method": "Plane-wave PAW DFT in our DFT code. rev-vdW-DF2 made the structures and vibrations, from starts that learned potentials proposed, and r²SCAN+rVV10, optB88-vdW and RPBE are single points on those structures. optB88-vdW is close kin to rev-vdW-DF2, so their agreement shows little. RPBE has no dispersion, so it binds large fragments too weakly, to the slab and to each other. A star marks what is adsorbed. Energies are electronic, with no zero-point energy unless they say so. PET-MAD ran with D3 dispersion. The slab is Ni48Si24, with its lowest 32 atoms held, in a cell of 1.05 nm² by 25 Å, with a dipole correction. Its k-mesh is 2×2 shifted for structures and 3×3 for energies, which are extrapolated from a Gaussian smearing of 0.2 eV. Each energy had a search for lower electronic states. rev-vdW-DF2's also tested for a magnet, and the other methods have spin only where it found one. In a bond or a structure the slab's atoms are marked (s) and the layer's (l), and z is from the slab's highest atom under the layer alone. Atoms count as bonded within 1.22 times the sum of their covalent radii plus 0.1 Å, and hollows of different stacking aren't told apart. Wavenumbers are with the slab held still, so by the reduced mass the stretch of a bond to one of its atoms is too low, by up to about half where that atom is much the lighter. The layer is held still too, so the stretch of a heavy atom's bond to one of its light atoms can be several times too low. The layer's copies are spectators, and whatever the equation names is added to them. Every structure has that same count, which stay whole on the slab but are arranged anew, and its energy is taken against the layer alone, as its own search arranged it, which needn't be the lowest way. What is added can squeeze the spectators into the rest of a small cell, which can cost more than on a wide face at this coverage. Only a metal atom that is added, bare or in a complex, may bond to spectators, and not if one of its ligands is their like. Any other bond to one counts as another species, and so as another step. Whether such a layer would form, or last at a process's temperature, isn't tested here.", "the_layer_alone_in_rev-vdW-DF2": {"copies_by_their_bonds": {"P to 1 Ni": 3}}, "known_errors": ["Against 9 binding energies of H, O and small molecules on Ru, Rh and Ir, derived from measurements, the mean absolute error was 0.33 eV (29% of the mean size) in rev-vdW-DF2, 0.49 (43%) in r²SCAN+rVV10, 0.33 (29%) in optB88-vdW and 0.29 (25%) in RPBE. In rev-vdW-DF2, all of them were too strong. RPBE's error is mostly that of NH₃ and two alkanes, which it binds too weakly or not at all. In rev-vdW-DF2, 7 differences between them of over 0.2 eV (0.61 on average) were 25% off, and 100% had the right sign. So rev-vdW-DF2 missed our pass mark (0.2 eV and 25%, with differences under 50% off and 85% right in sign). Trends between faces are barely tested. No measured case had a halogen, a precursor or a large ligand, or was on Mo or a compound.", "That check is of clean faces. Among spectators only two values were checked, water's binding among O on Ru and CO's barrier to burning among O on Rh (with 0.44 of a layer, against the measured 0.5), and the mean absolute error was 0.18 eV (20% of the mean size) in rev-vdW-DF2, 0.33 (37%) in r²SCAN+rVV10, 0.18 (21%) in optB88-vdW and 0.27 (30%) in RPBE. These are too few for a pass.", "A lower arrangement may exist. A fragment that is no step's reactant has seldom had such a start.", "Of 161 random states and tops on covered faces, a search twice as long from another seed found one lower by over 0.1 eV for 29 (18%), by 1.12 eV at most, and only a higher one for 25. It found one for 1 of the 2 that had none.", "In 14 random cases with no spin in the narrower cells, VASP's r²SCAN+rVV10 gave the saddles' heights over their two ends within 0.008 eV of this program's on average (1.0% of their mean size), and 0.04 eV at worst."], "search": "The learned potential PET-MAD relaxed 56 starts, and then 32 changes to the lowest. The starts brought the free molecule down onto the layer or into a hole in it, or took its poses from the clean face, so a lower form may lie behind a barrier. Another learned potential relaxed the lowest again. DFT relaxed 6 of the proposed structures.", "reaction": "SiCl4(g) → SiCl4*", "its_energy_eV": {"covered": {"rev-vdW-DF2": -0.69, "r²SCAN+rVV10": -0.77, "optB88-vdW": -0.9, "RPBE": 0.52, "range": "1.42 eV, 197% of their mean size (0.21 eV without RPBE)", "signs": "differ, but only by RPBE's"}, "clean": {"rev-vdW-DF2": -0.95, "r²SCAN+rVV10": -1.14, "optB88-vdW": -0.99, "RPBE": 0.09}}, "rise_from_the_clean_face_eV": {"rev-vdW-DF2": 0.26, "r²SCAN+rVV10": 0.38, "optB88-vdW": 0.09, "RPBE": 0.43, "range": "0.34 eV, 117% of their mean size (0.29 eV without RPBE)", "signs": "agree"}, "in_rev-vdW-DF2": {"bonded": "Cl to 1 Ni", "bonded_on_the_clean_face": "Cl to 1 Ni (×2)", "bonds_to_the_slab_Å": {"Cl1–Ni(s)": [2.3]}, "own_bonds_Å": {"Cl1–Si2": 2.09, "Si2–Cl3": 2.03, "Si2–Cl4": 2.02, "Si2–Cl5": 2.02}, "bader_charge_e": 0.04, "bader_charges_e": {"Cl1": -0.68, "Si2": 2.84, "Cl3": -0.7, "Cl4": -0.71, "Cl5": -0.71}, "work_function_eV": {"the_layer_alone": 5.45, "with_it": 4.99}, "wavenumbers_cm-1": "24 31 47 58 70 93 142 170 200 207 226 384 525 596 605", "to_the_nearest_spectators_Å": ["Cl1–F(l) 3.20", "Cl1–F(l) 3.21", "Cl1–F(l) 3.48"], "structure_Å": "Cl1 0.00 0.00 2.28; Si2 1.29 1.35 3.22; Cl3 1.02 1.08 5.21; Cl4 0.80 3.24 2.68; Cl5 3.20 0.95 2.68; Ni(s) 0.09 0.09 -0.02; F(l) 1.76 -2.57 3.01; F(l) -2.69 1.60 3.00; F(l) -3.11 -1.56 2.39"}, "run_times": ["a search for a fragment's layers with the learned potential PET-MAD (120 atoms): 4,139 s on 16 vCPUs (AMD EPYC).", "anneals by molecular dynamics, and relaxations with a learned potential, and not DFT (84 atoms): 119 s on one shared H100.", "relaxations with a learned potential, and not DFT, 2 runs (84 to 89 atoms): 1 s each on one shared H100.", "rev-vdW-DF2 relaxation of a slab in our DFT code, 11 runs (84 to 89 atoms): 68 to 197 s each on 16 vCPUs (AMD EPYC, Intel Xeon).", "rev-vdW-DF2 single point on a slab in our DFT code, with a search for lower electronic states, 5 runs (84 to 89 atoms): 224 to 655 s each on 16 vCPUs (AMD EPYC, Intel Xeon).", "a search for a fragment's poses with the learned potential PET-MAD (77 atoms): 363 s on 16 vCPUs (AMD EPYC).", "a search for a fragment's poses among spectators with the learned potential PET-MAD (89 atoms): 315 s on 16 vCPUs (AMD EPYC).", "r²SCAN+rVV10 single point on a slab in our DFT code, with a search for lower electronic states, 2 runs (84 to 89 atoms): 157 to 1,110 s each on 16 vCPUs (AMD EPYC, Intel Xeon).", "optB88-vdW single point on a slab in our DFT code, with a search for lower electronic states, 2 runs (84 to 89 atoms): 54 to 151 s each on 16 vCPUs (AMD EPYC, Intel Xeon).", "RPBE single point on a slab in our DFT code, with a search for lower electronic states, 2 runs (84 to 89 atoms): 37 to 120 s each on 16 vCPUs (AMD EPYC, Intel Xeon).", "rev-vdW-DF2 force constants of an adsorbate by finite differences in our DFT code (89 atoms): 515 s on 16 vCPUs (AMD EPYC)."]}